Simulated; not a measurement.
{"formula": "Mg6CrVO8", "space_group": "P4/mmm", "property": "magnetic ordering temperature, exchange couplings and magnons", "method": {"name": "r²SCAN linear response, with a classical Monte Carlo", "program": "The DFT code and UppASD 6.0.2"}, "notes": ["These values belong to the calculated collinear order, which may well not be the real one, and another order would have others.", "The spins are turned slightly, with all the electrons free to relax, and the energy is mapped on E = −Σ J e·e over pairs of unit vectors, so a positive J favours parallel spins.", "The response leaves out the U with which the crystal was relaxed.", "The Curie–Weiss temperature is much rougher than an ordering temperature, and can have the wrong sign where couplings compete.", "A coupling's neighbours are the number of such pairs that an atom of its first site has, on average.", "The remaining notes are on the crystal's structure and ground state.", "r²SCAN+U can choose the wrong magnetic order, or give one to a crystal that really has none."], "caution": "Some of these results are doubtful; see the notes after them.", "structure": {"cell": {"a": 4.254, "c": 8.456}, "sites": [["Mg", "1a", 0, 0, 0], ["Mg", "1c", 0.5, 0.5, 0], ["Mg", "4i", 0, 0.5, 0.2488], ["Cr", "1b", 0, 0, 0.5], ["V", "1d", 0.5, 0.5, 0.5], ["O", "2e", 0, 0.5, 0.5], ["O", "2f", 0, 0.5, 0], ["O", "2g", 0, 0, 0.2459], ["O", "2h", 0.5, 0.5, 0.2454]], "relaxed_in": "r²SCAN+U (U = 1 eV on Cr and 1 eV on V)", "starting_structure": "a calculated one from the Materials Project"}, "values": {"curie_temperature_K": 409, "mean_field_temperature_K": 921, "curie_weiss_temperature_K": -82, "model_keeps_the_order": true, "magnon_bandwidth_meV": 248, "spin_wave_stiffness_meV_Å2": 487, "exchange_stiffness_pJ_per_m": 1.3, "mean_spins_with_what_they_induce_μB": {"Cr": 3.87, "V": 2.87}, "chief_couplings": [{"pair": "Cr–V", "distance_Å": 3.01, "neighbours": 4, "spins": "opposed", "J_meV": -32.3}, {"pair": "Cr–Cr", "distance_Å": 4.25, "neighbours": 4, "spins": "parallel", "J_meV": 44.6}, {"pair": "Cr–Cr", "distance_Å": 8.46, "neighbours": 2, "spins": "parallel", "J_meV": 0.09}, {"pair": "V–V", "distance_Å": 4.25, "neighbours": 4, "spins": "parallel", "J_meV": -12.8}]}, "ground_state": {"method": "r²SCAN+U", "program": "dft", "energy_above_hull_meV_per_atom": 79, "magnetic_order": "ferrimagnetic", "kind_of_order_is_decided_in_this_method": false}, "notes_on_the_results": {"notes": ["An oxide or a halide without a gap is often a false metal, whose couplings can be far from the real crystal's.", "In this calculation it is a metal.", "All of one atom's couplings add up to: Cr +309, V +77.0 meV. In such a sum each counts as positive where it favours this order. The model fades them out between 12 and 24 Å, and each sum is of the faded ones, though the chief couplings are given whole. In the model, parallel spins lie 127 meV per spin above this order, with the structure held.", "In the model this order is stable against every small turn, so no spiral, canting or other order lies lower.", "In one direction its order has next to no stiffness, since its layers or chains are hardly coupled or since couplings cancel, and a lone layer or chain of such spins never quite orders. So the Monte Carlo's figure is only an estimate: the temperature at which the order spreads across the finite sample that was simulated, or across one of its layers. Whether and where the real crystal orders would depend on its anisotropy and on quantum fluctuations, which are left out. In a ferrimagnet the Curie–Weiss temperature describes only the susceptibility far above the transition, and says little about the transition itself.", "The magnons are from linear spin-wave theory without anisotropy. Their stiffness is the geometric mean of three principal values that run from 23 to 2200 meV Å². The higher magnons would be broadened by the electrons' spin flips.", "The response is on a k-mesh of 576 points, with a smearing of 0.1 eV.", "A metal's distant couplings converge slowly. In our test on 142 metals of up to 16 atoms, by the force theorem, a k-mesh 1.5 times as fine, with the couplings faded out by 36 Å, changed the mean-field temperature by a median 1%. It changed those stiffnesses and magnon speeds that we would give as values by a median 3%, and one in ten by over 14%, and it reversed the order's stability against small turns in 9 of the metals.", "The remaining notes are on the crystal's structure and ground state.", "The lowest calculated mixture of competing phases rests on the fitted energy of Cr, with which that metal's compounds are usually off by 0.1 eV for each of its atoms, and seldom by over 0.3. Alloys and other metal-rich compounds of Cr are left out in r²SCAN+U, and one of them might lower the mixture.", "The magnetic order is undecided, since the lowest states are too close to rank with confidence.", "The Cr ions lie on a symmetry axis and, by a rough count from the net moment, may have their d level partly filled, and no run started from a Jahn–Teller distortion that alternates from ion to ion. So r²SCAN+U could have missed a gap that needs such a distortion, or an order of the orbitals or charges.", "The crystal comes out as a metal with its U, which suits insulators: a U favours moments, and an order of charges or orbitals that would open a gap can be missed."]}, "run_times": {"this_property": ["r²SCAN single point (16 atoms, 100 k-points, spin-polarised, light settings): 27 s on 4 vCPUs (Intel Xeon).", "r²SCAN single point with exchange couplings (16 atoms, 576 k-points, spin-polarised): 7.2 min on 4 vCPUs (Intel Xeon).", "UppASD, classical Heisenberg Monte Carlo temperature scan with the model's ground state and spin waves (2 spins and 748 couplings per cell, supercells of some thousands of spins): 6.1 min on 2 vCPUs (AMD EPYC).", "Together these used 43 vCPU-minutes."]}}